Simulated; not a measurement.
{"formula": "SbI3Br2Cl6", "space_group": "P-1", "property": "Bader charges", "method": {"name": "r²SCAN+rVV10, with Bader's analysis of the density", "program": "our DFT code", "known_error": "In our tests on over 100 crystals, our DFT code's and VASP's mean charges of an element differed by 0.01 e in the median, and by about 0.3 e at most, in perchlorates, where our DFT code's match a calculation with all the electrons."}, "notes": ["Sites are numbered by element in the order of the structure's list, and are given only where an element's atoms differ by 0.05 e or more.", "A Bader charge is not an oxidation state: in a salt it's usually smaller, and in an alloy it also counts how the atoms share the space.", "Our own script averages the atoms' charges, and gives any maximum of the density on a bond between two like atoms of a non-metal or metalloid to those atoms.", "The values leave out spin–orbit coupling."], "caution": "The crystal's structure or ground state is in some doubt; see the notes after the results.", "values": {"mean_charges_e": {"Sb": 2.34, "I": 0.35, "Br": -0.19, "Cl": -0.51}, "charges_of_unlike_sites_e": {"I1": 0.12, "I2": 0.47}, "mean_basin_volumes_Å3": {"Sb": 12.3, "I": 38.4, "Br": 34.5, "Cl": 31.0}}, "structure": {"cell": {"a": 7.147, "b": 7.251, "c": 7.714, "alpha": 88.02, "beta": 83.32, "gamma": 81.6}, "sites": [["Sb", "1a", 0, 0, 0], ["I", "1g", 0, 0.5, 0.5], ["I", "2i", 0.3345, 0.2688, 0.3292], ["Br", "2i", 0.489, 0.7509, 0.4066], ["Cl", "2i", 0.098, 0.9765, 0.6982], ["Cl", "2i", 0.1539, 0.2788, 0.0061], ["Cl", "2i", 0.2881, 0.8055, 0.0568]], "relaxed_in": "r²SCAN+rVV10", "starting_structure": "a measured one from the Crystallography Open Database"}, "ground_state": {"method": "r²SCAN+rVV10", "program": "our DFT code", "energy_above_hull_meV_per_atom": 0, "magnetic_order": "none"}, "notes_on_the_results": {"notes": ["The basins leave out 3% of the cell, where the density is under 0.001 electrons per bohr³.", "The remaining notes are on the crystal's structure and ground state.", "In our tests on crystals of molecules, so narrow a gap in r²SCAN+rVV10 was typically 25 to 40% narrower than HSE06's, which may itself be too narrow."]}, "run_times": {"this_property": ["Our DFT code, r²SCAN+rVV10 single point with Bader charges (12 atoms, 120 k-points): 18 s on 16 vCPUs (AMD EPYC)."]}}